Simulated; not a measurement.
{"formula": "C2H5N5", "space_group": "P3_1", "property": "relaxed structure and formation energy", "method": {"name": "r²SCAN+rVV10", "program": "dft", "known_error": "On molecular and organic crystals with hydrogen in our tests, none with a Hubbard U, it put 14 formation energies 0.1 eV per atom below their measured enthalpies, and made volumes 5% too small, on average. Its competing phases and elements may have used any of our builds. Put on one zero, their energies agreed within 0.13 meV per atom in nine of ten, but about one magnetic run in fifty ended in another state."}, "notes": ["The hull is built from a list of measured and predicted phases of these elements, in the same method. Most of those were relaxed by a learned potential and then loosely by DFT, which in a few left the potential's cell as it was.", "The formation energy leaves out zero-point energy, which matters with so much hydrogen, and in our tests those of compounds rich in N–H bonds lay 0.06 to 0.19 eV per atom below their measured enthalpies.", "The cohesive energy is relative to free atoms, and not to free molecules.", "An organic compound can lie far above the hull and still keep, since its bonds change only over high barriers.", "The groups are judged by their atoms' distances, and leave out bonds to metals.", "A label such as C1 counts that element's sites, in the structure's order.", "The formation energy is relative to graphite, H₂ molecules and N₂ molecules.", "In a crystal of molecules, the gap in r²SCAN+rVV10 was typically 35 to 45% narrower than by G₀W₀ in our tests."], "values": {"formation_energy_eV_per_atom": -0.029, "energy_above_hull_meV_per_atom": 206, "cohesive_energy_eV_per_atom": 4.29, "band_gap_eV": 5.57, "gap_is_direct": false, "least_direct_gap_eV": 5.61, "density_g_per_cm3": 1.62, "volume_Å3_per_atom": 8.46, "magnetic_order": "none", "covalent_groups_of_non_metals_per_formula_unit": {"C2H5N5": 1}, "dimensions_of_bonding": 0, "is_polar": true, "nearest_neighbours_Å": {"H–N": 1.04, "C–H": 1.09, "N–N": 1.3, "C–N": 1.33}, "neighbours": {"C1": "2 N at 1.33 and 1.34 Å (111° apart) and 1 C at 1.49 Å", "C2": "2 H at 1.09 Å (108° apart), 1 N at 1.48 Å and 1 C at 1.49 Å (N–C–C 111°)", "H1, H3 and H4": "1 N at 1.04 to 1.05 Å, facing 1 N at 1.76 to 1.84 Å (N–H···N 163 to 174°)", "H2 and H5": "1 C at 1.09 Å", "N1": "3 H (1 at 1.04 and 2 at 1.05 Å) and 1 C at 1.48 Å", "N2 and N4": "1 C at 1.33 to 1.34 Å and 1 N at 1.34 Å (C–N–N 105°)", "N3 and N5": "2 N at 1.30 to 1.34 Å (109 to 110° apart)"}, "lowest_mixture_of_other_formulas": [{"formula": "C3H6N6", "space_group": "P2_1/c", "share_of_atoms": 0.833, "formation_energy_eV_per_atom": -0.23}, {"formula": "NH3", "space_group": "P2_13", "share_of_atoms": 0.111, "formation_energy_eV_per_atom": -0.365, "structure_is_from": "the Materials Project"}, {"formula": "N2", "space_group": "P4_2/mnm", "share_of_atoms": 0.056, "formation_energy_eV_per_atom": -0.047, "structure_is_from": "the Materials Project"}], "energy_above_that_mixture_meV_per_atom": 206}, "measured": ["Measured at 294 K: a = 7.305 Å and c = 6.900 Å (Lyakhov et al., Acta Crystallographica C, 2010; COD 2017503). The relaxed volume is 4.5% smaller. In the measured cell, the relaxed fractional coordinates put every atom but H within 0.05 Å of its measured place, and every H within 0.22 Å. A measured place of H is often rough, above all where it was found with X-rays, which hardly see H and put it too near the atom that it is bonded to.", "Measured: volume 8.86 Å³/atom (294 K, diffraction)."], "structure": {"cell": {"a": 7.172, "c": 6.834}, "sites": [["C", "3a", 0.0141, 0.3908, 0], ["C", "3a", 0.0503, 0.4124, 0.7847], ["H", "3a", 0.0656, 0.1295, 0.7322], ["H", "3a", 0.2215, 0.5138, 0.7515], ["H", "3a", 0.2349, 0.0192, 0.2054], ["H", "3a", 0.2869, 0.1889, 0.3921], ["H", "3a", 0.5223, 0.0361, 0.3857], ["N", "3a", 0.2256, 0.0254, 0.3583], ["N", "3a", 0.2336, 0.0066, 0.775], ["N", "3a", 0.3108, 0.0344, 0.9578], ["N", "3a", 0.4624, 0.4639, 0.4438], ["N", "3a", 0.4898, 0.0292, 0.9601]], "relaxed_in": "r²SCAN+rVV10", "before_relaxation": {"source": "a measured one from the Crystallography Open Database", "space_group": "P3_1", "cell": {"a": 7.305, "c": 6.9}, "sites": [["C", "3a", 0.0101, 0.3852, 0], ["C", "3a", 0.044, 0.4073, 0.786], ["H", "3a", 0.0461, 0.1435, 0.733], ["H", "3a", 0.1934, 0.4979, 0.7592], ["H", "3a", 0.2348, 0.0197, 0.2309], ["H", "3a", 0.2788, 0.1663, 0.3901], ["H", "3a", 0.5046, 0.0309, 0.3983], ["N", "3a", 0.2303, 0.0315, 0.359], ["N", "3a", 0.234, 0.0093, 0.7727], ["N", "3a", 0.3083, 0.0337, 0.9553], ["N", "3a", 0.4701, 0.469, 0.4414], ["N", "3a", 0.4832, 0.0278, 0.9574]]}}, "notes_on_the_results": {"notes": ["DFT reaches this structure both by itself and after a learned potential has taken the relaxation's first steps. No distortion of lower symmetry was looked for, except any that an order of spins or orbitals brings, so the crystal may be unstable against one.", "The strongest bonds, judged by their lengths, form separate C₂H₅N₅ groups, and the shortest contact between those is H–N at 1.76 Å. Between atoms other than H it is N–N at 2.79 Å.", "Another structure of this formula, in space group Pbca, made of separate C₂H₅N₅ molecules whose atoms are bonded differently, lies 11 meV per atom above the crystal.", "The relaxed crystal is itself among the listed phases, and the Materials Project or the COD lists a sample in its space group.", "No moments survive from a start with parallel spins.", "The band gap is indirect, from a point near k = (0, 0, 0.33) to Γ. The least direct gap lies at a point near k = (0, 0, 0.2). Here k is in the reciprocal axes of the conventional cell."]}, "run_times": {"relaxation_and_ground_state": ["The learned potential PET-MAD, first guess at the structure, which DFT may not use (36 atoms): 29 s on 4 vCPUs (AMD EPYC).", "r²SCAN+rVV10 single point, 2 runs (36 atoms, spin-polarised): 10 s (36 k-points) and 10 s (4×4×4 k-mesh) on 16 vCPUs (AMD EPYC).", "r²SCAN+rVV10 relaxation, 4 runs (36 atoms): from 11 s (3×3×3 k-mesh, 5 steps) to 17 s (36 k-points, 11 steps) on 16 vCPUs (AMD EPYC), summing to 53 s.", "r²SCAN+rVV10 single point with band energies, 2 runs (36 atoms, 4×4×4 k-mesh): 10 s (bands at 25 k-points) and 11 s (bands at 49 k-points) on 16 vCPUs (AMD EPYC).", "Together these used 27 vCPU-minutes."]}}